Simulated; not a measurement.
{"formula": "AgZnAsS3", "space_group": "Cc", "property": "Pockels effect", "method": {"name": "r²SCAN perturbation theory for χ⁽²⁾, the Raman tensors, the Born charges and the vibrations at Γ, in a clamped cell at 0 K and at low optical frequency", "program": "The DFT code, with our own scripts for combining those by Veithen, Gonze and Ghosez's formula", "known_error": "In our tests on ten bulk crystals with gaps over 1.5 eV in r²SCAN, a main entry was typically 16% from the measured one and 0.6 to 1.3 times it, but three or four times off against films of AlN and GaN, and other entries were rougher."}, "notes": ["r is in Voigt's notation, with x along a, y along b and z normal to both. Symmetry gives the entries that aren't listed, and all change sign in the inverted crystal.", "Each largest value is over all polarisations of the light and directions of the field. The field's sense, which isn't given, is the one that makes r positive, and its parts' signs follow that.", "A field E changes the refractive index n by −n³rE/2.", "The electrons' and the ions' parts are given for the six largest entries only.", "The remaining notes are on the crystal's structure and ground state.", "r²SCAN puts Cu's and Ag's filled d levels too high, so such a compound's gap is typically 0.6 to 1.1 eV too narrow, and can close."], "structure": {"cell": {"a": 6.578, "b": 11.089, "c": 7.619, "beta": 115.04}, "sites": [["Ag", "4a", 0, 0.0425, 0], ["Zn", "4a", 0.0293, 0.2865, 0.5298], ["As", "4a", 0.4974, 0.1364, 0.5012], ["S", "4a", 0.379, 0.3708, 0.1547], ["S", "4a", 0.423, 0.2706, 0.7038], ["S", "4a", 0.4261, 0.0338, 0.1248]], "relaxed_in": "r²SCAN", "starting_structure": "a calculated one from the Alexandria database"}, "values": {"largest_r_pm_per_V": 6.39, "largest_n3r_pm_per_V": 125, "largest_n3r_over_the_permittivity_along_the_field_pm_per_V": 11.1, "of_the_largest_r": {"light_polarised": "at θ = 4° from z and φ = 180° from x", "field": "at θ = 19° from z and φ = 180° from x", "electrons_part_pm_per_V": 1.76, "ions_part_pm_per_V": 4.62, "clamped_permittivity_along_the_field": 11.7, "vibrations_that_give_most": [{"frequency_cm-1": 304, "part_pm_per_V": 1.07, "kinetic_energy": "83% on S and 16% on As"}, {"frequency_cm-1": 275, "part_pm_per_V": 0.91, "kinetic_energy": "81% on S"}, {"frequency_cm-1": 372, "part_pm_per_V": 0.64, "kinetic_energy": "81% on S and 18% on As"}]}, "of_the_largest_n3r": {"light_polarised": "at θ = 13° from z and φ = 180° from x", "field": "at θ = 19° from z and φ = 180° from x", "refractive_index": 2.713, "r_pm_per_V": 6.26, "electrons_part_pm_per_V": 1.63, "ions_part_pm_per_V": 4.64, "vibrations_that_give_most": [{"frequency_cm-1": 304, "part_pm_per_V": 1.17, "kinetic_energy": "83% on S and 16% on As"}, {"frequency_cm-1": 275, "part_pm_per_V": 0.82, "kinetic_energy": "81% on S"}]}, "of_the_largest_n3r_over_the_permittivity": {"light_polarised": "at θ = 12° from z and φ = 180° from x", "field": "at θ = 4° from z and φ = 180° from x", "refractive_index": 2.711, "r_pm_per_V": 6.05, "electrons_part_pm_per_V": 1.72, "ions_part_pm_per_V": 4.33, "clamped_permittivity_along_the_field": 10.9, "vibrations_that_give_most": [{"frequency_cm-1": 304, "part_pm_per_V": 1.01, "kinetic_energy": "83% on S and 16% on As"}, {"frequency_cm-1": 275, "part_pm_per_V": 0.92, "kinetic_energy": "81% on S"}]}, "r_pm_per_V": {"r33": 6.0, "r42": 2.59, "r31": -2.08, "r11": -1.9, "r62": 1.56, "r21": 1.56, "r23": 0.51, "r53": -0.5, "r51": -0.1, "r13": -0.07}, "electrons_parts_pm_per_V": {"r33": 1.81, "r42": 0.21, "r31": -0.28, "r11": -1.45, "r62": 1.64, "r21": 1.6}, "ions_parts_pm_per_V": {"r33": 4.19, "r42": 2.39, "r31": -1.8, "r11": -0.45, "r62": -0.08, "r21": -0.04}, "refractive_indices_for_light_polarised": {"at θ = 38° from z and φ = 0° from x": 2.574, "along b": 2.743, "at θ = 52° from z and φ = 180° from x": 2.818}}, "ground_state": {"method": "r²SCAN", "program": "dft", "energy_above_hull_meV_per_atom": 35, "magnetic_order": "none"}, "notes_on_the_results": {"notes": ["The electrons' response keeps r²SCAN's own gap, which is about 2.4 eV on its k-mesh, though a mesh can miss the band edges. The cell is clamped, as above its acoustic resonances, so the part that a piezoelectric strain adds is left out."]}, "run_times": {"this_property": ["r²SCAN DFPT Raman tensors and χ⁽²⁾ with their ground state (12 atoms, 48 k-points, 5×5×5 k-mesh for the density and further k-points of its own for the field's response): 2.6 min on 16 vCPUs (AMD EPYC).", "r²SCAN DFPT Γ-point phonons, permittivity and Born charges with their ground state (12 atoms, 63 k-points, further k-points of its own for the field's response): 50 s on 16 vCPUs (AMD EPYC).", "Together these used 56 vCPU-minutes."]}}